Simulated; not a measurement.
{"formula": "Na6BaO4", "space_group": "P4_2/nmc", "property": "spin–orbit splittings at the band edges", "method": {"name": "r²SCAN with spin–orbit coupling", "program": "dft", "known_error": "In our tests on 11 semiconductors with no atom heavier than tellurium, r²SCAN's split-off energies were typically 5% under the measured ones (in Carrier and Wei, arXiv:cond-mat/0403409), while its gaps are usually too narrow, and its spin splittings have had only one test against measurement (Sakano et al., arXiv:1205.3005)."}, "notes": ["The bands, and so the gap, were made self-consistent with spin–orbit coupling, with no atom moved.", "The crystal has an inversion, which with time reversal keeps every level twofold, so no band's spins are split.", "The remaining notes are on the crystal's structure and ground state.", "The gap in r²SCAN is typically 20 to 30% too narrow, by our tests."], "caution": "The crystal's structure or ground state is in some doubt; see the notes after the results.", "structure": {"origin_choice": 2, "cell": {"a": 8.018, "c": 5.617}, "sites": [["Na", "4d", 0.25, 0.25, 0.2314], ["Na", "8f", 0.5356, 0.4644, 0.25], ["Ba", "2a", 0.75, 0.25, 0.75], ["O", "8g", 0.25, 0.0189, 0.4832]], "relaxed_in": "r²SCAN", "starting_structure": "a calculated one from the Materials Project"}, "values": {"r²SCAN_gap_without_the_coupling_eV": 2.18, "r²SCAN_gap_with_the_coupling_eV": 2.18, "valence_top_at": "Z", "conduction_bottom_at": "Γ", "valence_spin_splitting_meV": 0, "valence_spin_splitting_coefficient_α_eV_Å": 0, "conduction_spin_splitting_meV": 0, "conduction_spin_splitting_coefficient_α_eV_Å": 0}, "ground_state": {"method": "r²SCAN", "program": "dft", "energy_above_hull_meV_per_atom": 32, "magnetic_order": "none"}, "notes_on_the_results": {"notes": ["Without the coupling, neither edge is a threefold level that lies clear of the other bands, so no split-off energy is given.", "The remaining notes are on the crystal's structure and ground state.", "Learned potentials relaxed some other structures of this formula and put them higher, and DFT didn't calculate them, so one may still be lower."]}, "run_times": {"this_property": ["r²SCAN+SOC single point with band energies (22 atoms, 24 k-points, with a search for the band edges over many further k-points): 29 s on 16 vCPUs (Intel Xeon)."]}}